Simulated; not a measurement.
{"formula": "Ga2O3", "crystal": "α-Ga2O3", "space_group": "R-3c", "property": "how much a point defect lowers the lattice thermal conductivity", "of": {"defect": "Cu on Ga's site", "site": "12c (0, 0, 0.1448)", "charge": 0, "unpaired_electrons": 2, "guest's_distance_from_that_site_in_r²SCAN_Å": 0.07, "masses_amu": {"Cu": 63.5, "Ga": 69.7}, "1e20_per_cm3_as_percent_of_the_atoms": 0.097}, "series": ["Defects on Ga's site in α-Ga2O3, at a charge of 0, as scatterers of heat", "Cu on Ga's site in α-Ga2O3, at each charge, as a scatterer of heat", "Cu on Ga's site in different crystals, at a charge of 0, as a scatterer of heat"], "method": {"programs": "VASP 6.6.1 for the forces, phono3py 4.13 for three-phonon scattering and the Boltzmann equation, FourPhonon 1.3 for four-phonon scattering, and our own scripts for the sum over the three lowest branches, isotope scattering (by Tamura's formula), relaxations, force constants and T-matrix", "steps": ["The defect's spin and starting structure were taken from a separate search of ours in VASP, among several structures. By that search's energies in r²SCAN, set against HSE06's band edges, this is its stable charge for Fermi levels from 0.95 to 2.77 eV above the valence-band top, in a gap of 4.64 eV.", "It was relaxed in r²SCAN in supercells of 80 and 160 sites, and from r²SCAN's structure in HSE06 and in PBEsol in 80, each at that method's own lattice constants, with its spin held. Its distances and stretching constants are given for the large supercell in r²SCAN, and for the small one in the other two. ", "In each of those, force constants were calculated for the guest and its first neighbours, and for any far-moved or spin-bearing atoms and their neighbours, by moves of ±0.02 Å, with symmetry used for equivalent atoms. In r²SCAN's small supercell that was done for the nearest 11 atoms, out to about the second neighbours, and every method takes the outer ones' part from there. HSE06 and PBEsol take the change from the small supercell to the large one from r²SCAN. Further out, to about 8 Å, the change in the force constants comes from the defect's strain and the pure crystal's third-order constants.", "Each phonon's rate of scattering is the T-matrix's, which holds to all orders for one defect in an endless crystal (after Mingo and others, 2010). It's averaged over the defect's orientations, multiplied by the concentration, and added to the phonon's other rates. A rate that is given for a frequency is a weighted mean over the phonons within about 12% of it, each scaled to it as the fourth power (or within about 20% and as the square, for the pure crystal's). So near a sharp resonance it can be far from the rate at that very frequency. Mass and bonds interfere, so their separate parts don't add up to the whole. A resonance here is a frequency at which one scattering channel's phase shift rises through an odd multiple of π/2, where that channel scatters as strongly as it can. It may be sharp or very broad, and is counted only if the shift goes on by at least 0.1π before it falls back. The shifts are found with the crystal's spectrum smoothed over about 0.2% of its highest frequency, so a resonance that needs a sharper feature of that spectrum, such as a flat band's edge, isn't counted. In 200 tests on coarser grids of frequencies and wavevectors, 96% gave the same result within 3%. In the others the lowest resonance moved by up to 60%, or was found on only one grid.", "The pure crystal was relaxed in each method, at 0 K and with no thermal expansion. HSE06's was relaxed in r²SCAN with the hybrid's change in the forces and stress added, as found in a supercell of 80 atoms.", "Its harmonic force constants come from moving each atom by ±0.02 Å, in r²SCAN in a supercell of 160 atoms. HSE06's and PBEsol's are those, plus the method's own difference from r²SCAN in 80 atoms. Each supercell has one k-point, away from Γ, and a cutoff of 420 eV. The dipoles' long-range part has VASP's Born charges in PBEsol, and the electronic permittivity in r²SCAN from our DFT code. It's multiplied by 1.05 in HSE06 and 0.90 in PBEsol, as fitted to their distant force constants.", "Its third- and fourth-order constants were fitted to the forces in small, randomly shaken supercells, in r²SCAN and in PBEsol. HSE06 has no fit of its own. It takes r²SCAN's, with the third order multiplied by 0.96, the ratio of the two methods' cubic forces in one shaken supercell.", "The conductivity is the lattice's alone, with three-phonon, four-phonon and natural isotope scattering, and is a mean over directions unless one is named. Relaxation times were summed over a mesh of 2,535 wavevectors, except in the three lowest branches, which our own script summed over 6,000 distinct ones that crowd towards Γ. There the three- and four-phonon rates are interpolated, with the three-phonon ones near Γ calculated on meshes two and four times as fine. For longer waves than were calculated, both are taken to fall as the square of the frequency. What the full solution of the Boltzmann equation adds to the relaxation times' result was taken from a mesh of 441 wavevectors, and the tunnelling between branches was added."], "known_error": "This method missed our pass mark against measurements at 300 K. For 11 impurities that give few free carriers, r²SCAN's added thermal resistivity is typically off by a factor of 1.6, either way, where the mark was 1.5. The worst three are off by 2.5 to 3, and the conductivity itself typically by 22%. Of 21 pairs of their samples that differ clearly, 15 are in the right order. A twelfth impurity gave no result. No oxide is in that check. The change in the force constants is cut off beyond the nearest atoms, in every method alike. Against r²SCAN's own forces for a frozen sound wave, on ten dopants, that put the bonds' part of the scattering off by about 10% in the middle of the acoustic band, and by a typical factor of 1.5 (2.7 at worst) at the lowest frequencies tested, either way. Against published calculations of 12 defects, r²SCAN's added resistivity is within 40% for nine. For three shallow dopants it's about two to four times smaller than theirs, which we haven't explained."}, "results": {"r²SCAN": {"mean_conductivity_at_300_K_W_per_m_K": {"pure": 16.2, "1e17 per cm³": 16.2, "1e18 per cm³": 16.2, "1e19 per cm³": 16.2, "1e20 per cm³": 16.0, "1e21 per cm³": 14.5}, "defects_per_cm3_that_lower_it_by": {"a tenth": 9.9e+20, "half": "over 1e21"}, "with_1e20_defects_per_cm3": {"fall_at_300_K_percent": 1.3, "added_thermal_resistivity_at_300_K_m_K_per_kW": 0.8, "conductivity_at_300_K_with_part_of_the_scattering_W_per_m_K": {"the change of mass alone": 16.2, "the change of the bonds alone": 16.0}, "other_conductivities_W_per_m_K": {"across c, at 300 K": {"pure": 16.4, "with_defects": 16.2}, "along c, at 300 K": {"pure": 15.7, "with_defects": 15.5}, "at 200 K": {"pure": 28.0, "with_defects": 27.3}, "at 400 K": {"pure": 11.6, "with_defects": 11.5}, "at 600 K": {"pure": 7.45, "with_defects": 7.42}, "with boundaries that limit free paths to 20 nm, at 300 K": {"pure": 5.98, "with_defects": 5.9}, "with boundaries that limit free paths to 100 nm, at 300 K": {"pure": 9.24, "with_defects": 9.09}, "with boundaries that limit free paths to 1000 nm, at 300 K": {"pure": 13.1, "with_defects": 12.9}}, "below_which_half_of_the_heat_is_carried_by_relaxation_times_at_300_K": {"frequency_THz": {"pure": 2.6}, "free_path_nm": {"pure": 65}}, "mean_scattering_rates_of_phonons_at_300_K_per_ns": {"1.5 THz": {"by_the_defects": 0.094, "by_their_mass_alone": 0.0019, "by_their_bonds_alone": 0.093, "in_the_pure_crystal": 40}, "2 THz": {"by_the_defects": 0.33, "by_their_mass_alone": 0.0068, "by_their_bonds_alone": 0.33, "in_the_pure_crystal": 70}, "3 THz": {"by_the_defects": 2.2, "by_their_mass_alone": 0.049, "by_their_bonds_alone": 2.2, "in_the_pure_crystal": 180}, "4 THz": {"by_the_defects": 12, "by_their_mass_alone": 0.33, "by_their_bonds_alone": 11, "in_the_pure_crystal": 370}, "6 THz": {"by_the_defects": 16, "by_their_mass_alone": 0.81, "by_their_bonds_alone": 11, "in_the_pure_crystal": 420}, "8 THz": {"by_the_defects": 10, "by_their_mass_alone": 1.1, "by_their_bonds_alone": 11, "in_the_pure_crystal": 850}}}, "lowest_resonance": "none up to 8.6 THz, below which over 90% of the pure crystal's heat is carried", "the_guest's_neighbours": [{"to": "3 O", "distance_Å": 1.97, "stretching_constant_eV_per_Å2": 5.1}, {"to": "3 O", "distance_Å": 2.04, "stretching_constant_eV_per_Å2": 3.0}], "Ga's_neighbours_in_the_pure_crystal": [{"to": "3 O", "distance_Å": 1.93, "stretching_constant_eV_per_Å2": 6.8}, {"to": "3 O", "distance_Å": 2.07, "stretching_constant_eV_per_Å2": 1.5}], "principal_stiffnesses_against_moving_that_atom_alone_eV_per_Å2": {"Cu": [16.7, 18.9, 18.9], "Ga in the pure crystal": [15.2, 19.5, 19.5]}}, "HSE06": {"mean_conductivity_at_300_K_W_per_m_K": {"pure": 14.6, "1e17 per cm³": 14.6, "1e18 per cm³": 14.6, "1e19 per cm³": 14.5, "1e20 per cm³": 14.4, "1e21 per cm³": 13.0}, "defects_per_cm3_that_lower_it_by": {"a tenth": 9.5e+20, "half": "over 1e21"}, "with_1e20_defects_per_cm3": {"fall_at_300_K_percent": 1.3, "added_thermal_resistivity_at_300_K_m_K_per_kW": 0.92, "conductivity_at_300_K_with_part_of_the_scattering_W_per_m_K": {"the change of mass alone": 14.6, "the change of the bonds alone": 14.4}, "other_conductivities_W_per_m_K": {"across c, at 300 K": {"pure": 14.7, "with_defects": 14.5}, "along c, at 300 K": {"pure": 14.4, "with_defects": 14.2}, "at 200 K": {"pure": 24.8, "with_defects": 24.2}, "at 400 K": {"pure": 10.4, "with_defects": 10.4}, "at 600 K": {"pure": 6.83, "with_defects": 6.79}, "with boundaries that limit free paths to 20 nm, at 300 K": {"pure": 5.68, "with_defects": 5.6}, "with boundaries that limit free paths to 100 nm, at 300 K": {"pure": 8.57, "with_defects": 8.43}, "with boundaries that limit free paths to 1000 nm, at 300 K": {"pure": 11.9, "with_defects": 11.7}}, "below_which_half_of_the_heat_is_carried_by_relaxation_times_at_300_K": {"frequency_THz": {"pure": 2.6}, "free_path_nm": {"pure": 58}}, "mean_scattering_rates_of_phonons_at_300_K_per_ns": {"1.5 THz": {"by_the_defects": 0.13, "by_their_mass_alone": 0.002, "by_their_bonds_alone": 0.13, "in_the_pure_crystal": 47}, "2 THz": {"by_the_defects": 0.47, "by_their_mass_alone": 0.0071, "by_their_bonds_alone": 0.47, "in_the_pure_crystal": 82}, "3 THz": {"by_the_defects": 2.9, "by_their_mass_alone": 0.053, "by_their_bonds_alone": 2.9, "in_the_pure_crystal": 220}, "4 THz": {"by_the_defects": 14, "by_their_mass_alone": 0.36, "by_their_bonds_alone": 13, "in_the_pure_crystal": 420}, "6 THz": {"by_the_defects": 17, "by_their_mass_alone": 0.81, "by_their_bonds_alone": 13, "in_the_pure_crystal": 470}, "8 THz": {"by_the_defects": 14, "by_their_mass_alone": 1.1, "by_their_bonds_alone": 12, "in_the_pure_crystal": 980}}}, "lowest_resonance": "none up to 8.7 THz, below which over 90% of the pure crystal's heat is carried", "the_guest's_neighbours": [{"to": "3 O", "distance_Å": 1.96, "stretching_constant_eV_per_Å2": 5.1}, {"to": "3 O", "distance_Å": 2.03, "stretching_constant_eV_per_Å2": 3.2}], "Ga's_neighbours_in_the_pure_crystal": [{"to": "3 O", "distance_Å": 1.92, "stretching_constant_eV_per_Å2": 6.3}, {"to": "3 O", "distance_Å": 2.08, "stretching_constant_eV_per_Å2": 1.1}], "principal_stiffnesses_against_moving_that_atom_alone_eV_per_Å2": {"Cu": [18.1, 20.1, 20.1], "Ga in the pure crystal": [14.7, 19.1, 19.1]}}, "PBEsol": {"mean_conductivity_at_300_K_W_per_m_K": {"pure": 15.1, "1e17 per cm³": 15.1, "1e18 per cm³": 15.1, "1e19 per cm³": 15.1, "1e20 per cm³": 14.9, "1e21 per cm³": 13.4}, "defects_per_cm3_that_lower_it_by": {"a tenth": 8.6e+20, "half": "over 1e21"}, "with_1e20_defects_per_cm3": {"fall_at_300_K_percent": 1.5, "added_thermal_resistivity_at_300_K_m_K_per_kW": 0.98, "conductivity_at_300_K_with_part_of_the_scattering_W_per_m_K": {"the change of mass alone": 15.1, "the change of the bonds alone": 14.9}, "other_conductivities_W_per_m_K": {"across c, at 300 K": {"pure": 15.4, "with_defects": 15.2}, "along c, at 300 K": {"pure": 14.4, "with_defects": 14.2}, "at 200 K": {"pure": 26.0, "with_defects": 25.3}, "at 400 K": {"pure": 10.8, "with_defects": 10.7}, "at 600 K": {"pure": 6.99, "with_defects": 6.95}, "with boundaries that limit free paths to 20 nm, at 300 K": {"pure": 5.72, "with_defects": 5.63}, "with boundaries that limit free paths to 100 nm, at 300 K": {"pure": 8.75, "with_defects": 8.59}, "with boundaries that limit free paths to 1000 nm, at 300 K": {"pure": 12.3, "with_defects": 12.1}}, "below_which_half_of_the_heat_is_carried_by_relaxation_times_at_300_K": {"frequency_THz": {"pure": 2.5}, "free_path_nm": {"pure": 62}}, "mean_scattering_rates_of_phonons_at_300_K_per_ns": {"1.5 THz": {"by_the_defects": 0.13, "by_their_mass_alone": 0.0023, "by_their_bonds_alone": 0.13, "in_the_pure_crystal": 43}, "2 THz": {"by_the_defects": 0.44, "by_their_mass_alone": 0.008, "by_their_bonds_alone": 0.45, "in_the_pure_crystal": 75}, "3 THz": {"by_the_defects": 3.2, "by_their_mass_alone": 0.062, "by_their_bonds_alone": 3.2, "in_the_pure_crystal": 200}, "4 THz": {"by_the_defects": 13, "by_their_mass_alone": 0.46, "by_their_bonds_alone": 13, "in_the_pure_crystal": 380}, "6 THz": {"by_the_defects": 16, "by_their_mass_alone": 0.86, "by_their_bonds_alone": 11, "in_the_pure_crystal": 420}, "8 THz": {"by_the_defects": 16, "by_their_mass_alone": 1.1, "by_their_bonds_alone": 18, "in_the_pure_crystal": 940}}}, "lowest_resonance": "none up to 8.4 THz, below which over 90% of the pure crystal's heat is carried", "the_guest's_neighbours": [{"to": "3 O", "distance_Å": 1.97, "stretching_constant_eV_per_Å2": 4.9}, {"to": "3 O", "distance_Å": 2.04, "stretching_constant_eV_per_Å2": 2.9}], "Ga's_neighbours_in_the_pure_crystal": [{"to": "3 O", "distance_Å": 1.93, "stretching_constant_eV_per_Å2": 6.1}, {"to": "3 O", "distance_Å": 2.08, "stretching_constant_eV_per_Å2": 1.3}], "principal_stiffnesses_against_moving_that_atom_alone_eV_per_Å2": {"Cu": [15.3, 17.5, 17.5], "Ga in the pure crystal": [13.8, 18.0, 18.0]}}}, "agreement": "At 300 K, 1e20 of these defects per cm³ lower the mean conductivity by 1.3% in r²SCAN, 1.3% in HSE06 and 1.5% in PBEsol. So the methods roughly agree on the added resistivity, whose largest value is 1.23 times the smallest. Beside that of the Ga that it replaces, the guest's mean stiffness is 1% higher in r²SCAN, 10% higher in HSE06 and 1% higher in PBEsol. In every method the change of the bonds alone scatters more than that of mass. None of them has a resonance in the range that was searched.", "structure": {"host": {"cell_in_Å": {"r²SCAN": {"a": 4.996, "c": 13.465}, "HSE06": {"a": 4.986, "c": 13.454}, "PBEsol": {"a": 5.004, "c": 13.452}}, "sites_in_r²SCAN": [["Ga", "12c", 0.0, 0.0, 0.1448], ["O", "18e", 0.3033, 0.0, 0.25]], "starting_structure": "a measured one from the Crystallography Open Database"}, "the_guest's_place_in_r²SCAN_as_fractions_of_the_cell": [0.0, 0.0, 0.15], "nearby_atoms_in_r²SCAN_in_Å_from_the_guest_with_x_along_a_and_y_in_the_plane_of_a_and_b": [["Cu", 0.0, 0.0, 0.0], ["O", 0.99, 1.45, -0.89], ["O", -1.75, 0.14, -0.89], ["O", 0.76, -1.58, -0.89], ["O", 1.52, 0.0, 1.36], ["O", -0.76, 1.32, 1.36], ["O", -0.76, -1.32, 1.36], ["Ga", 0.0, 0.0, 2.77], ["Ga", -2.49, 1.44, 0.51], ["Ga", 0.0, -2.88, 0.51], ["Ga", 2.49, 1.44, 0.51]]}, "notes": {"on all the methods": ["These values are for this defect alone, spread at random, with no clusters or precipitates. The higher concentrations may be far more than the crystal can dissolve.", "Scattering by the defect's spin, or by its hopping between equivalent distortions, is left out.", "Spin–orbit coupling is left out.", "In r²SCAN, the added resistivity at 1e20 per cm³ changes by 1% without the finest mesh of wavevectors, by relaxation times, and by 2.6% if the second neighbours' own force constants come from the strain alone.", "One of the pure crystal's shear moduli can be found from its long waves in two ways, which elasticity requires to agree. As speeds of sound, they differ by 13% in r²SCAN, probably from errors in the supercell's most distant force constants. ", "The pure crystal's own force constants and scattering rates were calculated once beforehand, in 842 core-hours, which the runs below leave out."]}, "run_times": ["r²SCAN relaxation in VASP, 2 runs (80 atoms): 691 to 4,708 s each on 16 vCPUs (AMD EPYC, Intel Xeon).", "r²SCAN force constants in VASP, 5 runs (80 atoms): 1,569 to 2,495 s each on 16 vCPUs (AMD EPYC, Intel Xeon).", "the change in the force constants, and the supercell's stability, 4 runs: 2 to 3 s each on 4 vCPUs (AMD EPYC, Intel Xeon).", "r²SCAN relaxation in VASP (160 atoms): 11,595 s on 32 vCPUs (AMD EPYC).", "r²SCAN force constants in VASP, 3 runs (160 atoms): 4,757 to 7,246 s each on 32 vCPUs (AMD EPYC).", "the T-matrix, and the Boltzmann equation in phono3py, 3 runs: 160 to 225 s each on 16 vCPUs (AMD EPYC, Intel Xeon).", "the scattering's phase shifts, for any resonances, 3 runs: 66 to 67 s each on 16 vCPUs (Intel Xeon).", "HSE06 relaxation in VASP (80 atoms): 2,046 s on 32 vCPUs (AMD EPYC).", "HSE06 single point, with the orbitals' phases, in VASP (80 atoms): 1,257 s on 32 vCPUs (AMD EPYC).", "HSE06 force constants in VASP, 3 runs (80 atoms): 4,069 to 5,074 s each on 32 vCPUs (AMD EPYC, Intel Xeon).", "PBEsol relaxation in VASP (80 atoms): 367 s on 16 vCPUs (AMD EPYC).", "PBEsol force constants in VASP (80 atoms): 2,105 s on 16 vCPUs (AMD EPYC)."]}